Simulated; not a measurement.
{"what": "the Al 2p XPS line, atom by atom", "series": ["the Al 2p line in this stack, by the atom's bonds and depth, with typical atoms of the commonest and the most unlike bondings", "the Al 2p line of Al in each bonding at an interface, from that of the Ti3AlC electrode there, by the stack"], "stack": "monoclinic HfO₂(001) between Ti₃AlC(001) electrodes", "model": "The clean cell has 276 atoms and an area of 132 Å², with sides of 11.5 and 11.6 Å. It repeats the electrode and the oxide with no vacuum, so it's a shorted capacitor with two interfaces, whose outer planes of metal are 18.8 Å apart. The electrode is 5 atomic planes of cubic antiperovskite Ti₃AlC(001), ending in its planes of Ti and Al, as a stand-in for TiAlC. It's strained by −1.7% and −3.0% in the plane, to fit the oxide, which has r²SCAN's lattice. The oxide has its exact formula, with no further oxygen for the electrode. From interface 1 to 2, its planes of 10 cations have 10, 20, 20, 20, 20, 20 and 10 O atoms before, between and after them. The learned potential PET-MAD annealed its faces from 2200 K, with springs that kept the electrode whole and the layers from mixing. r²SCAN took the lowest of 2 such stacks, tried 14 local disturbances on it (none of the last round lowered it by over 0.06 eV), and relaxed its atoms and period. It is one model, and a real interface has many structures.", "method": "XPS binding energies by ΔSCF in VASP 6.6.1, with plane waves to 420 eV and PAW potentials, in the meta-GGA r²SCAN, the meta-GGA LAK and the GGA PBEsol, each self-consistent. A binding energy is the total energy with one core electron taken from one atom, less the ground state's, with the atoms held. The valence electrons relax about the hole. The hole is spherical and has no spin, and the other core electrons are frozen, so there are no multiplets, spin–orbit splittings, satellites or widths. The structures were relaxed beforehand in our DFT code's r²SCAN. The runs have the one k-point (¼, ¼, 0), 0.2 eV of Gaussian smearing and no spin. The electron goes to the Fermi level, so the cell stays neutral. The hole's periodic images are removed by this study's own model of a Gaussian charge between grounded plates, with the oxide's calculated optical permittivity. The metal's electrons screen the hole, partly on its own atom, whose gain is counted in the bands within about 1 eV of the Fermi level. Holes are made only in the metal and within about 5.5 Å of it, since in so small a cell a further one and its images can pull the oxide's conduction band down to the Fermi level. The PAW files are Al_GW, C, Hf_sv_GW, O and Ti_sv. Where mixing didn't settle, a run went on by direct minimisation, and any error from FEXCP is that first try's.", "known_errors": "Against measurements, this study's HSE06 values (r²SCAN's at metals) were off on average by 0.32 eV (28.4%) in 55 shifts of atoms at interfaces or defects (with the right sign in 50 of the 51 of 0.3 eV or more), 0.33 eV (12.1%) in 16 shifts between layers (with the right sign in 16 of the 16 of 0.3 eV or more) and 0.42 eV (42% of a typical shift of 1 eV) in 38 lines counted from another element's or from a metal's Fermi level. Our marks are 25% with nine right signs in ten for each of the first two groups, and 0.5 eV for the third. By those, the first misses. Without GeO₂'s values, whose miss led us to change Ge's PAW file, the first group was 0.29 eV (26.6%) off, and the first misses. 49 more measured values have no calculated one. A measured peak's assignment to a bonding is itself often inferred, and some were measured on another shell, as Ga's and Ge's 3d. As a test of the frozen core, HSE06's shifts between gas molecules were set against all-electron ΔSCF in PySCF: Al 2p was, on average over 2 shifts, 0.15 eV (12%) off. The oxide's binding energies include this model's interface dipole, and are probably too high: against 18 measurements, such stacks' barriers for electrons in our DFT code's HSE06 were 0.8 eV off on average (25%) with oxidised interfaces and 1.3 eV (42%) with stoichiometric ones, mostly too low. In r²SCAN, in two stacks on Ru, a 4 × 4 mesh of k-points lowered the metal's line by 0.12 to 0.13 eV, which can be most of a metal atom's shift, and six of the oxide's by up to 0.06 eV (6% of a shift of 1 eV). In four stacks, twice the area moved eight of the oxide's lines by −0.07 to +0.12 eV. It raised most those whose hole draws part of an electron into the oxide, as happens where the barrier is low. ", "notes": ["With spin, our DFT code's r²SCAN gives some of the clean stack's atoms moments of up to 0.7 μB, which these runs lack."], "conventions": "A shift is positive where the binding energy is higher, and counts from a layer's mean line in the clean stack: Al 2p from that of the electrode. A mean line is that of the layer's regular inner atoms, with their mean initial state and the mean screening of up to three of them. In the oxide they are those 3 to 5.5 Å from the metal, which screens them more than it would a thick film, and so unevenly that this zero is uncertain by a few tenths of an eV. A shift's initial-state part is that of the core's Kohn–Sham level in the ground state, and its final-state part is the rest, which comes from how the hole is screened. Each binding energy is calculated as a difference from the same line in a gas, and put on an absolute scale by the measured Al 2p at 79.33 eV in Al(C₅H₇O₂)₃ (as given in Schaaf, Lawrence Berkeley Laboratory preprint LBL-4176, 1975, on an old scale that is probably about 0.2 eV low). A shift uses no measured value. Bader charges are our DFT code's, in r²SCAN, without the hole. Atoms keep their numbers in the clean stack. A depth counts from the plane that divides two layers, which an interface's own atoms can lie on either side of.", "mean_lines": [{"line": "Al 2p", "layer": "electrode", "inner_atoms": 8, "of_which_a_hole_counts_in_the_mean": 1, "shift_eV": "the zero", "Al 2p binding energy from the Fermi level, eV": {"r²SCAN": 72.07, "LAK": 72.11, "PBEsol": 72.38}, "standard_deviation_of_their_initial_state_shifts_in_PBEsol_eV": 0.1}], "atoms_with_a_hole": [{"atom": "Al93", "place": "in the electrode's outer plane at interface 1", "bonds_angstrom": {"Ti95": 2.648, "Ti86": 2.701, "Ti92": 2.733, "Ti81": 2.766, "Ti67": 2.775, "Ti57": 2.803, "Ti75": 2.828, "Ti78": 2.84}, "bader_charge": -1.22, "Al 2p shift, eV": {"r²SCAN": -0.51, "LAK": -0.55, "PBEsol": -0.43}, "parts_of_PBEsol's_shift_eV": {"initial_state": -0.3, "final_state": -0.13}, "Al 2p binding energy from the Fermi level, eV": {"r²SCAN": 71.56, "LAK": 71.56, "PBEsol": 71.95}}, {"atom": "Al91", "place": "in the electrode's outer plane at interface 1", "bonds_angstrom": {"O98": 1.899, "Ti74": 2.735, "Ti72": 2.769, "Ti65": 2.779, "Ti75": 2.904, "Ti92": 2.968, "Ti86": 3.09, "Ti90": 3.097}, "bader_charge": -0.22, "Al 2p shift, eV": {"r²SCAN": 0.73, "LAK": 0.7, "PBEsol": 0.69}, "parts_of_PBEsol's_shift_eV": {"initial_state": 0.68, "final_state": 0.01}, "Al 2p binding energy from the Fermi level, eV": {"r²SCAN": 72.8, "LAK": 72.8, "PBEsol": 73.07}}, {"atom": "Al87", "place": "in the electrode's outer plane at interface 1", "bonds_angstrom": {"Ti81": 2.797, "Ti68": 2.852, "Ti59": 2.867, "Ti67": 2.88, "Ti95": 2.911, "Ti69": 3.037, "Ti88": 3.05, "Hf111": 3.359}, "bader_charge": -1.03, "Al 2p shift, eV": {"r²SCAN": 0.13, "LAK": 0.13, "PBEsol": 0.21}, "parts_of_PBEsol's_shift_eV": {"initial_state": 0.38, "final_state": -0.17}, "Al 2p binding energy from the Fermi level, eV": {"r²SCAN": 72.21, "LAK": 72.24, "PBEsol": 72.58}}, {"atom": "Al16", "place": "in the electrode's outer plane at interface 2", "bonds_angstrom": {"Ti12": 2.795, "Ti19": 2.85, "Ti34": 2.874, "Ti2": 2.902, "Ti15": 2.909, "Ti20": 2.933, "Ti39": 2.986, "Ti10": 3.013, "Hf265": 3.123}, "bader_charge": -1.07, "Al 2p shift, eV": {"r²SCAN": -0.03, "LAK": -0.04, "PBEsol": 0.02}, "parts_of_PBEsol's_shift_eV": {"initial_state": 0.11, "final_state": -0.09}, "Al 2p binding energy from the Fermi level, eV": {"r²SCAN": 72.04, "LAK": 72.07, "PBEsol": 72.4}}, {"atom": "Al13", "place": "in the electrode's outer plane at interface 2", "bonds_angstrom": {"O269": 1.871, "Ti27": 2.761, "Ti35": 2.813, "Ti17": 2.837, "Ti38": 2.839, "Ti15": 2.845, "Ti1": 2.949, "Ti12": 3.019, "Ti6": 3.043}, "bader_charge": -0.36, "Al 2p shift, eV": {"r²SCAN": 0.47, "LAK": 0.44, "PBEsol": 0.45}, "parts_of_PBEsol's_shift_eV": {"initial_state": 0.4, "final_state": 0.05}, "Al 2p binding energy from the Fermi level, eV": {"r²SCAN": 72.54, "LAK": 72.55, "PBEsol": 72.83}}, {"atom": "Al9", "place": "in the electrode's outer plane at interface 2", "bonds_angstrom": {"Ti4": 2.688, "Ti2": 2.738, "Ti32": 2.744, "Ti8": 2.751, "Ti29": 2.789, "Ti22": 2.791, "Ti31": 2.832, "Ti10": 2.864, "Hf262": 3.0}, "bader_charge": -1.29, "Al 2p shift, eV": {"r²SCAN": -0.52, "LAK": -0.56, "PBEsol": -0.46}, "parts_of_PBEsol's_shift_eV": {"initial_state": -0.36, "final_state": -0.1}, "Al 2p binding energy from the Fermi level, eV": {"r²SCAN": 71.56, "LAK": 71.55, "PBEsol": 71.92}}, {"atom": "Al53", "place": "4.1 Å into the electrode from the electrode's outer plane at interface 2", "bonds_angstrom": {"Ti78": 2.817, "Ti17": 2.847, "Ti38": 2.85, "Ti57": 2.854, "Ti52": 2.917, "Ti46": 2.923, "Ti41": 2.952, "Ti67": 2.971, "Ti27": 2.975, "Ti55": 2.988, "Ti75": 3.028, "Ti35": 3.062}, "bader_charge": -1.28, "Al 2p shift, eV": {"r²SCAN": 0.07, "LAK": 0.07, "PBEsol": 0.06}, "parts_of_PBEsol's_shift_eV": {"initial_state": 0.06, "final_state": 0.0}, "Al 2p binding energy from the Fermi level, eV": {"r²SCAN": 72.14, "LAK": 72.18, "PBEsol": 72.44}}], "agreement_of_the_functionals_on_those_shifts": {"margin": 0.1, "all methods": {"on_each_atom's_sign": {"agree": 5, "disagree": 0, "too_close_to_tell": 2}, "on_each_pair's_order": {"agree": 18, "disagree": 0, "too_close_to_tell": 3}}, "LAK against r²SCAN": {"on_each_atom's_sign": {"agree": 5, "disagree": 0, "too_close_to_tell": 2}, "on_each_pair's_order": {"agree": 18, "disagree": 0, "too_close_to_tell": 3}, "mean_difference": -0.0214, "mean_absolute_difference_as_percent_of_the_mean_size": 6.1, "mean_absolute_difference_in_changes_between_atoms_as_percent_of_their_mean_size": 3.7}, "PBEsol against r²SCAN": {"on_each_atom's_sign": {"agree": 5, "disagree": 0, "too_close_to_tell": 2}, "on_each_pair's_order": {"agree": 18, "disagree": 0, "too_close_to_tell": 3}, "mean_difference": 0.0286, "mean_absolute_difference_as_percent_of_the_mean_size": 13.8, "mean_absolute_difference_in_changes_between_atoms_as_percent_of_their_mean_size": 10.7}}, "PBEsol's initial-state shifts of all the Al atoms, with no hole": [{"layer": "electrode", "bonded_to": "seven Ti and one Hf", "atoms": 1, "mean_eV": 0.38}, {"layer": "electrode", "bonded_to": "eight Ti and one Hf", "atoms": 6, "mean_eV": -0.23, "range_eV": [-0.38, 0.11]}, {"layer": "electrode", "bonded_to": "seven Ti and one O", "atoms": 4, "mean_eV": 0.57, "range_eV": [0.5, 0.68]}, {"layer": "electrode", "bonded_to": "eight Ti and one O", "atoms": 3, "mean_eV": 0.64, "range_eV": [0.4, 0.77]}, {"layer": "electrode", "bonded_to": "eight Ti", "atoms": 2, "mean_eV": -0.31, "range_eV": [-0.32, -0.3]}, {"layer": "electrode", "bonded_to": "twelve Ti", "atoms": 8, "mean_eV": 0.0, "range_eV": [-0.12, 0.12]}], "median minutes for one hole on 32 CPUs, with each functional starting from the last one's orbitals": {"PBEsol": 34.1, "r²SCAN": 13.7, "LAK": 15.2}, "run_times": ["single points of the ground state in VASP, in PBEsol, then r²SCAN, then LAK (276 atoms): 4,278 s on 32 vCPUs (Intel Xeon).", "single points with a core hole in VASP, in PBEsol, then r²SCAN, then LAK, 7 runs (276 atoms): 2,694 to 7,197 s each on 32 vCPUs (AMD EPYC, Intel Xeon)."]}